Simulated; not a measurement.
{"formula": "Pb3O4", "space_group": "P4_2/mbc", "property": "electronic permittivity and Born charges", "method": {"name": "HSE06 perturbation theory, with the ions held, on the structure from r²SCAN", "program": "dft", "known_error": "In our tests of HSE06 on 19 crystals without moments, the electronic permittivity was typically 2% from the measured one, and at worst 35% too low."}, "notes": ["The indices and the reflectance, at normal incidence, hold well below the gap and above the vibrations, and the polarisability is by Clausius and Mossotti's relation. A single permittivity is a mean over directions, and the single index and the reflectance follow from the mean electronic permittivity. The principal indices are listed lowest first, and the birefringence is their spread.", "Tensors have x along a and y in the plane of a and b, and a Born tensor is that of the atom at its site's listed position, with a row for each direction of the field. An element's sites are numbered in the structure's order.", "The structure's stability wasn't tested in HSE06.", "The values leave out spin–orbit coupling.", "The remaining notes are on the crystal's structure and ground state.", "The gap in r²SCAN is typically 20 to 30% too narrow, by our tests."], "structure": {"cell": {"a": 8.903, "c": 6.629}, "sites": [["Pb", "4d", 0, 0.5, 0.25], ["Pb", "8h", 0.1453, 0.1641, 0], ["O", "8g", 0.329, 0.829, 0.25], ["O", "8h", 0.0946, 0.6341, 0]], "relaxed_in": "r²SCAN", "starting_structure": "a measured one from the Crystallography Open Database"}, "values": {"electronic_permittivity": 4.94, "refractive_index": 2.22, "principal_refractive_indices": [2.212, 2.212, 2.246], "birefringence": 0.034, "reflectance_below_the_gap": 0.144, "electronic_polarisability_Å3_per_formula_unit": 17.8, "electronic_permittivity_tensor": [[4.89, 0, 0], [0, 4.89, 0], [0, 0, 5.05]], "born_charges_e": [{"site": "Pb1", "mean": 4.16, "tensor": [[3.76, -0.27, 0], [-0.27, 3.76, 0], [0, 0, 4.97]]}, {"site": "Pb2", "mean": 2.89, "tensor": [[3.01, -0.73, 0], [-0.77, 2.81, 0], [0, 0, 2.84]]}, {"site": "O1", "mean": -2.44, "tensor": [[-2.21, -0.37, 0.77], [-0.37, -2.21, -0.77], [0.94, -0.94, -2.91]]}, {"site": "O2", "mean": -2.53, "tensor": [[-3.39, -0.18, 0], [-0.56, -1.77, 0], [0, 0, -2.42]]}]}, "measured": ["Measured: refractive index 2.4 (pigment, visible light).", "Measured: refractive index 2.42 (at 671 nm, mineralogical index in lithium light).", "Measured: refractive index 2.42 (at 589 nm).", "Measured: size of the birefringence 0.01 (tetragonal, at 589 nm)."], "ground_state": {"method": "r²SCAN", "program": "dft", "energy_above_hull_meV_per_atom": 0, "magnetic_order": "none"}, "notes_on_the_results": {"notes": ["The field's k-mesh was a little too coarse. So the response is corrected by two thirds of the change that r²SCAN shows from that mesh to a converged one, since HSE06's electronic permittivity changed by about that share in our tests. Uncorrected, its mean is 4.89.", "The remaining notes are on the crystal's structure and ground state.", "The crystal's relaxation began in space group Pbam with 28 atoms in the primitive cell, and ended within 0.03 Å of the higher symmetry of space group P4_2/mbc."]}, "run_times": {"this_property": ["HSE06 single point (28 atoms, 12 k-points): 2.8 min on 16 vCPUs (AMD EPYC).", "HSE06 DFPT permittivity and Born charges with their ground state (28 atoms, 12 k-points): 47 min on 16 vCPUs (AMD EPYC).", "r²SCAN DFPT permittivity and Born charges with their ground state, 2 runs (28 atoms): 3.8 min (12 k-points) and 10 min (36 k-points, 288-point k-mesh for the field's response in a reduced basis) on 16 vCPUs.", "Together these used 17 vCPU-hours."]}}